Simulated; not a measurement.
{"formula": "NiV3O8", "space_group": "P1", "property": "magnetic ground state among collinear orders", "method": {"name": "r²SCAN+U (U = 2.4 eV on Ni and 1 eV on V)", "program": "dft", "known_error": "On oxides and halides with a U in our tests, it told rightly whether a magnet has a net moment or is an antiferromagnet in 158 of 184, missed measured ordered moments by 0.3 μB on average, and gave an order to 10 of 11 that really have none. Its competing phases and elements may have used one too. Put on one zero, their energies agreed within 0.13 meV per atom in nine of ten, but about one magnetic run in fifty ended in another state."}, "notes": ["The moments are spins alone, and a site's is that within a sphere whose radius is about 0.4 of its atom's shortest bond.", "A label such as V3 counts that element's sites, in the structure's order.", "In our tests on oxides, the gap in r²SCAN with a U missed measured ones by 0.5 eV on average, and was about as often too wide as too narrow."], "caution": "Some of these results are doubtful; see the notes after them.", "structure": {"cell": {"a": 3.796, "b": 6.261, "c": 6.298, "alpha": 74.3, "beta": 89.87, "gamma": 72.44}, "sites": [["Ni", "1a", 0, 0, 0], ["V", "1a", 0.5795, 0.828, 0.396], ["V", "1a", 0.7534, 0.6079, 0.9815], ["V", "1a", 0.8797, 0.2129, 0.4138], ["O", "1a", 0.0441, 0.9005, 0.3517], ["O", "1a", 0.1702, 0.6491, 0.9855], ["O", "1a", 0.4182, 0.1525, 0.3794], ["O", "1a", 0.5441, 0.9052, 0.0588], ["O", "1a", 0.6432, 0.7034, 0.6805], ["O", "1a", 0.7376, 0.5183, 0.3314], ["O", "1a", 0.8484, 0.3159, 0.0434], ["O", "1a", 0.9219, 0.142, 0.6801]], "relaxed_in": "r²SCAN+U (U = 2.4 eV on Ni and 1 eV on V)", "starting_structure": "a calculated one from the Alexandria database"}, "values": {"magnetic_order": "ferromagnetic", "kind_of_order_is_decided_in_this_method": false, "net_moment_μB_per_formula_unit": 3.0, "magnetisation_T": 0.26, "site_moments_μB": {"Ni": 1.66, "V3": 0.11, "V2": 0.06, "V1": 0.73, "O6": -0.05, "O5": -0.06, "O4": 0.06, "O1": 0.04}, "list_of_orders_from_another_structure_or_filling": [{"order": "parallel spins", "energy_meV_per_magnetic_atom": 0}, {"order": "spins opposed in none of the Ni–V1 pairs at 3.06 Å, none of the Ni–Ni pairs at 3.72 Å, none of the V1–V1 pairs at 3.72 Å, all of the Ni–V1 pairs at 4.68 Å and all at 5.32 Å", "energy_meV_per_magnetic_atom": 1.9}, {"order": "spins opposed in none of the Ni–V1 pairs at 3.06 Å, none of the Ni–Ni pairs at 3.72 Å, none of the V1–V1 pairs at 3.72 Å, all of the Ni–V1 pairs at 4.68 Å and none at 5.32 Å", "energy_meV_per_magnetic_atom": 2.2}, {"order": "spins opposed in half of the Ni–V1 pairs at 3.06 Å, all of the Ni–Ni pairs at 3.72 Å, all of the V1–V1 pairs at 3.72 Å, half of the Ni–V1 pairs at 4.68 Å and none at 5.32 Å", "energy_meV_per_magnetic_atom": 4.7}]}, "ground_state": {"method": "r²SCAN+U", "program": "dft", "energy_above_hull_meV_per_atom": 51}, "notes_on_the_results": {"notes": ["By their coarse meshes of k-points, the list's energies can be several meV off.", "The runs in the list of orders had another structure, spin state or filling of the orbitals than the ground state, so their energies don't measure the coupling of its spins.", "The crystal's relaxation began in space group Cm with 12 atoms in the primitive cell, and didn't keep that symmetry.", "The magnetic order is undecided, since the lowest states are too close to rank with confidence. One of them has opposed spins and no net moment, and the values are for another. The pairs that O bridges at over 140° are Ni–O–Ni at 3.80 Å (146°); and V–O–V at 3.80 Å (154°).", "This is the lowest state found from 14 collinear starts. The list's distances and energies, per magnetic atom, are from rougher runs with fewer k-points, on the structure to which parallel spins first relaxed. With the two compared states relaxed and with the full k-points, the best other state lies 0.4 meV per magnetic atom higher. In the rougher runs, an opposed order at +1.9 meV per magnetic atom has a gap in r²SCAN+U that is 0.09 eV wider than parallel spins'. The list leaves out further states, from +3.9 up. The atoms that count as magnetic here are all of the Ni and 1/3 of the V.", "Parallel spins gain 57 meV per magnetic atom by a distortion that changes the crystal's symmetry, to which an opposed order led, and the comparison allows for that.", "The electrons with a U may settle in several states, and this is the lowest that a search found in this cell."]}}